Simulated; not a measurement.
{"formula": "CoIn2", "space_group": "P4/mmm", "property": "optical response and colour of a metal", "method": {"name": "r²SCAN", "program": "dft", "known_error": "In our tests on 21 metals, its reflectance near 633 nm missed the measured one by 4 percentage points in the median, but by 19 to 28 in copper, TiN and AuAl₂, and in an earlier test by 38 in VN."}, "notes": ["The spectrum is that of independent particles, without local fields or spin–orbit coupling. The free electrons' damping isn't calculated, but taken as 0.1 eV. The transitions between bands are smeared by 0.1 eV, and their lifetimes, which would smooth peaks and dips, are left out.", "A reflectance is a flat surface's at normal incidence, and the colour is that of its mirror reflection in daylight. They and ε are means over polarisations. The film is free-standing and has that mean ε, and the sunlight is AM1.5G. The sphere is far smaller than the wavelength, and a value for a range is a mean over photon energy. The dip is the lowest clear local minimum from 390 to 750 nm, and its place is only rough.", "These are the figures of the magnetic order that is given, and can change much with that order. The plasma energy and colour can be far off if the moments are false.", "The lowest plasmon is taken as the first energy at which ε₁ rises through zero with an ε₂ under 2, or under 5 if that zero is sharp. The strongest peak of energy loss can lie far higher. Over 8 eV ε₁ often grazes zero, so the plasmon can be many eV wide, and another zero could have counted. Its energy hasn't been tested against measurement.", "The remaining notes are on the crystal's structure and ground state.", "r²SCAN puts the magnetic metals Cr, Fe and Co too low in energy beside many of their compounds, so one that has been made can seem unstable, most of all where that element is among its competing phases.", "r²SCAN can give a metal moments that are too large, or that the real one lacks, and can choose the wrong order."], "caution": "The crystal's structure or ground state is in some doubt; see the notes after the results.", "structure": {"cell": {"a": 4.469, "c": 2.933}, "sites": [["Co", "1a", 0, 0, 0], ["In", "2e", 0, 0.5, 0.5]], "relaxed_in": "r²SCAN", "starting_structure": "a calculated one from the Alexandria database"}, "values": {"unscreened_plasma_energy_of_free_electrons_eV": 3.89, "least_unscreened_plasma_energy_over_polarisations_eV": 3.68, "polarisation_of_plasmon_and_onset": "none, as they are those of the mean ε", "lowest_plasmon_eV": 12.38, "interband_onset_eV": null, "reflectance_percent": {"450 nm": 44, "550 nm": 51, "633 nm": 55, "650 nm": 55}, "permittivity_at_633_nm": {"ε1": 2.7, "ε2": 22}, "dip_in_reflectance": {"wavelength_nm": 440, "reflectance_percent": 44}, "interband_ε2": {"0.5 eV": 14, "0.75 eV": 12, "1 eV": 8.8, "1.25 eV": 21, "1.5 eV": 25, "2 eV": 21, "3 eV": 17, "5 eV": 8.6}, "colour_CIELAB": {"L*": 77, "a*": -1, "b*": 7, "C*": 7}, "sunlight_absorbed_by_an_opaque_piece_percent": 48, "daylight_through_a_10_nm_film_percent": 24, "width_of_hyperbolic_range_eV": 0.0, "absorption_of_a_small_sphere_in_water_um2_per_um3": {"400 to 700 nm": 13, "700 to 1350 nm": 4.1}, "mean_interband_ε2_from_800_to_2500_nm": 16}, "ground_state": {"method": "r²SCAN", "program": "dft", "energy_above_hull_meV_per_atom": 53, "magnetic_order": "ferrimagnetic", "kind_of_order_is_decided_in_this_method": false}, "notes_on_the_results": {"notes": ["The free electrons' plasma energy is 3.89 eV (4.0 across c and 3.7 along c). The mean ε₁ first rises through zero at 0.86 eV, but with an ε₂ of 12 that is too damped to count as a plasmon. The lowest zero that is sharp, or has little loss, is the plasmon at 12.38 eV.", "Up to 8 eV, the mean ε₂ of the transitions between bands has local peaks of 26 at 1.7 eV and 19 at 3.2 eV. It is already over 1 at 0.3 eV, the lowest energy that is looked at, so no onset is given. A clear window, in which it stays under 1 just above the plasmon, is looked for only where the plasmon lies under 5 eV.", "At 633 nm, by axis, ε is −2.4 + 24i across c and 13 + 17i along c. Depending on the polarisation, it reflects 59% across c and 46% along c, a contrast of 12 points by the unrounded values.", "Between 0.5 and 5 eV, a small sphere of it in water absorbs with its most prominent peak at 0.85 eV, where its cross-section for each volume is 7.2 μm² per μm³ and ε is 0.29 + 11i for the polarisation that absorbs most. By 5 eV that cross-section has risen further, to 57. The sphere's plasmon needs ε₁ near −3.5 and a small ε₂.", "From 1.87 eV to 2.51 eV, ε₁ is negative for one polarisation and positive for another, and that is the widest of several such stretches. But to count as hyperbolic it has to be larger in size than ε₂ in both, and no such range is 0.05 eV wide. Within that stretch it comes nearest at 2.08 eV, where ε is −3.0 + 20i across c and 14 + 19i along c.", "The remaining notes are on the crystal's structure and ground state.", "The crystal's relaxation moved far from the starting structure.", "The crystal's relaxation began in space group I4/mcm with 6 atoms in the primitive cell, and ended within 0.03 Å of the higher symmetry of space group P4/mmm."]}, "run_times": {"this_property": ["r²SCAN single point with independent-particle optics (6 atoms, 768 k-points, 384-point k-mesh for the optics, 90 bands, k·p interpolation between the k-points, spin-polarised): 2.6 min on 4 vCPUs (Intel Xeon)."]}}